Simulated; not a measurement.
{"formula": "CoSn(BO3)2", "space_group": "R-3", "property": "band gap", "method": {"name": "HSE06, without phonons or spin–orbit coupling, but for the values that name the coupling", "program": "dft", "known_error": "In our tests on 44 magnetic insulators of 3d metals, HSE06 missed the measured gap, mostly an edge of absorption, by 0.7 eV on average, and was usually too wide."}, "notes": ["The least direct gap is taken within one spin.", "Excitations within a partly filled d shell can absorb light far below this gap.", "That is with the moments along c, and is only an estimate, since a magnet's band edges may be other states in the two methods.", "Coordinates of k are in the reciprocal axes of the conventional cell.", "The remaining notes are on the crystal's structure and ground state.", "r²SCAN+U can choose the wrong magnetic order, or give one to a crystal that really has none."], "caution": "The crystal's structure or ground state is in some doubt; see the notes after the results.", "structure": {"cell": {"a": 4.735, "c": 14.918}, "sites": [["Co", "3a", 0, 0, 0], ["Sn", "3b", 0, 0, 0.5], ["B", "6c", 0, 0, 0.2482], ["O", "18f", 0.0053, 0.2933, 0.2483]], "relaxed_in": "r²SCAN+U (U = 2.3 eV on Co)", "starting_structure": "a calculated one, made by putting other elements into a structure from the Materials Project or the Crystallography Open Database and relaxing it with the learned potential PET-OMat"}, "values": {"band_gap_eV": 4.47, "gap_type": "between opposite spins", "valence_top_at": "zone-boundary point k = (0, 0.5, 1)", "conduction_bottom_at": "Γ", "least_direct_gap_eV": 4.72, "least_direct_gap_at": "Γ", "band_gap_with_spin_orbit_eV": 4.47, "sizes_of_the_largest_moments_within_atomic_spheres_μB": {"Co": 2.67}}, "ground_state": {"method": "r²SCAN+U", "program": "dft", "energy_above_hull_meV_per_atom": 0, "band_gap_eV": 3.62, "band_gap_with_spin_orbit_eV": 3.62, "magnetic_order": "ferromagnetic", "kind_of_order_is_decided_in_this_method": false}, "notes_on_the_results": {"notes": ["The valence top is in the minority spin, and the conduction bottom in the other.", "Spin–orbit coupling doesn't change the gap in r²SCAN+U on this structure, and so is taken not to change HSE06's.", "The remaining notes are on the crystal's structure and ground state.", "The magnetic order is undecided, since the lowest states are too close to rank with confidence."]}, "run_times": {"this_property": ["HSE06 single point (10 atoms, 4×4×4 k-mesh, spin-polarised): 13 s on 16 vCPUs (AMD EPYC)."]}}